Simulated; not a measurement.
{"molecule": "OsO2", "what": "How osmium dioxide ionises, takes up an electron and breaks into ions, in the gas", "formula": "O2Os", "about": "Each species is calculated as one molecule in vacuum, in its lowest form found. Molecules are chosen to fill series, and some have never been made.", "series": ["The ions of MO2, in the gas", "The ions of OsOₙ, in the gas", "The ions of OsO2Fₙ, in the gas", "The ions of OsO2Clₙ, in the gas", "Ions by the loss of O from MO2, in the gas", "Ions by the loss of O from OsOₙ, in the gas", "Ions by the loss of O from OsO2Fₙ, in the gas", "Ions by the loss of O from OsO2Clₙ, in the gas"], "method": {"program": "PySCF 2.15.1, with density fitting. Our own code converges most of its orbitals, by direct minimisation, moves the atoms, and does some of its sums in a faster order.", "structures": "Relaxed in ωB97X-D3(BJ) and def2-TZVP (def2-SVP on C and H past 12 atoms), with core potentials beyond Kr, and with diffuse s and p functions for an anion. Differences of its forces gave the harmonic vibrations. Hirshfeld's charges and spins rest on spherical, spin-restricted Hartree–Fock atoms in their ground configurations, with fractional fillings.", "search": "A neutral's shapes, conformers and spins were searched with the learned potential OrbMol-v2, and then with DFT. Each ion was relaxed in its likely spins, first in def2-SVP, from the neutral's structure, from forms that the potential proposed and, with up to 8 atoms, from stretched and bent ones. It's the lowest form that any start reached, even if its bonds changed. Other isomers weren't searched for, and may lie lower.", "energies": "Differences of single points on those structures, with all electrons and scalar relativity (X2C), in x2c-TZVPPall with diffuse s, p and d functions (on H, x2c-TZVPall with a diffuse s). Each electronic state is the lowest found in ωB97X-D3(BJ), and the other methods start from it. Open shells are unrestricted, and so is a singlet where that was found to lower it. The main method is ωB97M-V, whose VV10 term is added after convergence, and B2GP-PLYP is a double hybrid. Each species has the spin that is lowest in ωB97M-V, unless all three other functionals put another lower. PBE0, and r²SCAN more so, tend to spread a hole or an extra electron too widely, which makes such ions too stable. An anion counts only if it holds its electron, in ωB97M-V and at its own structure, since the energy of one that doesn't depends on the basis.", "CCSD(T)": "On BHandHLYP's determinant of the same state, in x2c-QZVPPall with diffuse s to f functions (on H, x2c-TZVPPall with diffuse s and p). The empty orbitals are cut to the natural ones with fillings over about 10⁻⁴, and MP2 adds the rest. The valence is correlated, with the outer core of groups 1 to 12 and the filled d shell of groups 13 and 14. It isn't extrapolated to a complete basis.", "shared_terms": "Every method's value includes the same spin–orbit shift, from two-component X2C with Boettger's screening, in a split-valence basis, with 30% exact and 70% non-collinear Slater exchange, whose spin part is scaled where a transition metal's spin would otherwise change. In tests that scaling itself lowered a state by up to 0.14 eV (2% of an ionisation energy), and which states had it isn't recorded. The shift can also miss much of a degenerate level's lowering, which matters most in small radicals of heavy metals. Adiabatic values and thresholds are for 0 K, with the same unscaled zero-point energies. Vertical ones have none. An affinity is positive where the anion lies below the neutral.", "neutrals_whose_search_was_refined_in_PBE0-D3(BJ)_in_dft": ["OsO2", "OsO"]}, "checks_against_measurements": ["On 24 measured vertical ionisation energies of transition metals' compounds (d⁰ and d¹⁰ halides and oxides, metallocenes and two carbonyls), ωB97M-V is off by a mean of 0.22 eV (2.3%), which passes the limit of 5% that was set beforehand, as do its trends. Its mean signed error is -0.7%, and its largest is 0.64 eV. Its differences between related molecules are 32% off, and 27 of the 30 that are clearly not zero have the right sign. The other methods' mean errors are PBE0-D3(BJ) 3.5% on 24, r²SCAN-D4 4.2% on 24, B2GP-PLYP-D3(BJ) 4.2% on 24, CCSD(T) 1.6% on 16.", "On 23 measured adiabatic ionisation energies of transition metals' compounds (small oxides, carbonyls, Cp compounds and three monofluorides), ωB97M-V is off by a mean of 0.22 eV (2.9%), which passes the limit of 5% that was set beforehand, as do its trends. It had no case like this one, so this counts as unchecked.", "On 36 measured adiabatic electron affinities of transition metals' compounds (mostly oxides and carbonyls, with only two halides), ωB97M-V is off by a mean of 0.20 eV (9.8%), which passes the limit of 12% that was set beforehand, as do its trends. It had no case like this one, so this counts as unchecked.", "On 14 measured vertical detachment energies (two thirds of them of metal halides' closed-shell anions), ωB97M-V is off by a mean of 0.13 eV (2.7%), but that is too few to judge. It gave no value for 1 more. Its mean signed error is -2.0%, and its largest is 0.22 eV. Its differences between related molecules are 17% off, and 5 of the 5 that are clearly not zero have the right sign. The other methods' mean errors are PBE0-D3(BJ) 11.1% on 14, r²SCAN-D4 15.0% on 14, B2GP-PLYP-D3(BJ) 5.4% on 14, CCSD(T) 1.2% on 14.", "On 16 measured thresholds of dissociative ionisation (of halomethanes, three hydrides and three carbonyls), ωB97M-V is off by a mean of 0.25 eV (2.1%), which passes the limit of 3% that was set beforehand, as do its trends. It had no case like this one, so this counts as unchecked.", "Vertical affinities and the other thresholds have no check of their own."], "check_of_the_search": "120 of these molecules, of up to 25 atoms, were drawn at random and calculated again from other starts, with twice the search. Of 63 main-group ones, 59 kept their ionisation energies and adiabatic affinity within 0.05 eV (about 0.5% of an ionisation energy), and in 1 a value changed by over 0.2 eV or only one search found the ion. Of 57 with a transition metal, 54 kept their ionisation energies and adiabatic affinity within 0.05 eV (about 0.5% of an ionisation energy), and in none a value changed by over 0.2 eV or only one search found the ion.", "check_in_a_second_code": "Psi4 1.11 repeated ωB97M-V's single points for 56 small molecules drawn at random, from its own first guess and with no search for the electronic state. Of 99 adiabatic ionisation energies and affinities, 88 agree within 0.02 eV (about 0.2% of an ionisation energy, or 1% of an affinity), and 9 differ by over 0.1 eV. In 8 of those Psi4's total energies are the higher, as they would be if it stopped in a higher state. The median difference is 0.3 meV. ", "doubts": ["Some of these results are doubtful; see the notes after them."], "ionisation": {"vertical_ionisation_energy": {"eV": {"ωB97M-V": 10.43, "PBE0-D3(BJ)": 10.29, "r²SCAN-D4": 10.2, "B2GP-PLYP-D3(BJ)": 10.05, "CCSD(T)": 10.16}, "agreement": "They agree on its sign, and span 0.38 eV (4% of ωB97M-V's).", "of_which_eV": {"spin–orbit": -0.01}}, "adiabatic_ionisation_energy": {"eV": {"ωB97M-V": 9.99, "PBE0-D3(BJ)": 9.95, "r²SCAN-D4": 9.84, "B2GP-PLYP-D3(BJ)": 9.78, "CCSD(T)": 9.85}, "agreement": "They agree on its sign, and span 0.21 eV (2% of ωB97M-V's).", "of_which_eV": {"zero-point": 0.01, "spin–orbit": -0.17}}, "the_ion's_relaxation_from_the_neutral's_structure_in_ωB97M-V_eV": -0.29, "the_orbital_that_is_emptied_in_ωB97M-V": {"percent_on": {"Os 5d": 70, "Os 6s": 18, "O 2p": 11}, "rms_radius_Å": 1.3, "without_that_electron_it_is_a": "quartet"}}, "attachment": {"vertical_electron_affinity": {"eV": {"ωB97M-V": 2.74, "PBE0-D3(BJ)": 2.6, "r²SCAN-D4": 2.5, "B2GP-PLYP-D3(BJ)": 2.56, "CCSD(T)": 2.62}, "agreement": "They agree on its sign, and span 0.24 eV (9% of ωB97M-V's).", "of_which_eV": {"spin–orbit": 0.08}}, "adiabatic_electron_affinity": {"eV": {"ωB97M-V": 2.98, "PBE0-D3(BJ)": 2.8, "r²SCAN-D4": 2.69, "B2GP-PLYP-D3(BJ)": 2.82, "CCSD(T)": 2.91}, "agreement": "They agree on its sign, and span 0.29 eV (10% of ωB97M-V's).", "of_which_eV": {"zero-point": 0.01, "spin–orbit": 0.13}}, "anion's_vertical_detachment_energy": {"eV": {"ωB97M-V": 3.09, "PBE0-D3(BJ)": 2.91, "r²SCAN-D4": 2.83, "B2GP-PLYP-D3(BJ)": 2.9, "CCSD(T)": 2.95}, "agreement": "They agree on its sign, and span 0.26 eV (8% of ωB97M-V's).", "of_which_eV": {"spin–orbit": 0.05}}, "the_ion's_relaxation_from_the_neutral's_structure_in_ωB97M-V_eV": -0.17, "the_extra_electron's_orbital_in_the_relaxed_anion_in_ωB97M-V": {"percent_on": {"Os 5d": 93, "O 2p": 6}, "rms_radius_Å": 1.2, "without_that_electron_it_is_a": "triplet"}}, "breaking": {"a_threshold_is": "The least energy that an electron has to bring, for two parts at rest in their lowest forms. An ion can appear later than that, since no barrier or rate of breaking is calculated, and attachment happens only at the molecule's resonances, which aren't calculated either. A negative threshold means that the step gives out energy. To break a bond into neutrals or an ion pair, an electron usually has to excite the molecule first, which can take several eV more than the energy given. Only the breaks that are listed were calculated, and another, such as one within a ligand or the loss of H2 or HX, may need less.", "breaks": [{"parts": [{"species": "OsO", "name": "osmium monoxide", "spins": {"OsO": "singlet", "OsO⁺": "sextet", "OsO⁻": "quartet"}, "in_ωB97M-V_eV": {"adiabatic ionisation energy": 8.88, "adiabatic electron affinity": 2.05}}, {"species": "O", "name": "oxygen atom", "spins": {"O": "triplet", "O⁺": "quartet", "O⁻": "doublet"}, "in_ωB97M-V_eV": {"adiabatic ionisation energy": 13.79, "adiabatic electron affinity": 1.47}}], "thresholds": [{"bond dissociation energy at 0 K": "OsO2 → OsO + O", "eV": {"ωB97M-V": 6.34, "PBE0-D3(BJ)": 6.45, "r²SCAN-D4": 6.85, "B2GP-PLYP-D3(BJ)": 6.7, "CCSD(T)": 6.48}, "agreement": "They agree on its sign, and span 0.51 eV (8% of ωB97M-V's).", "of_which_eV": {"zero-point": -0.08}}, {"dissociative ionisation": "e⁻ + OsO2 → OsO⁺ + O + 2 e⁻", "eV": {"ωB97M-V": 15.24, "PBE0-D3(BJ)": 15.11, "r²SCAN-D4": 15.66, "B2GP-PLYP-D3(BJ)": 15.57, "CCSD(T)": 15.34}, "agreement": "They agree on its sign, and span 0.55 eV (4% of ωB97M-V's).", "of_which_eV": {"zero-point": -0.08, "spin–orbit": 0.02}, "dissociation_energy_of_OsO2⁺_into_these_in_ωB97M-V_eV": 5.24}, {"dissociative ionisation": "e⁻ + OsO2 → OsO + O⁺ + 2 e⁻", "eV": {"ωB97M-V": 20.13, "PBE0-D3(BJ)": 20.27, "r²SCAN-D4": 20.54, "B2GP-PLYP-D3(BJ)": 20.34, "CCSD(T)": 19.99}, "agreement": "They agree on its sign, and span 0.55 eV (3% of ωB97M-V's).", "of_which_eV": {"zero-point": -0.08}, "dissociation_energy_of_OsO2⁺_into_these_in_ωB97M-V_eV": 9.96}, {"dissociative attachment": "e⁻ + OsO2 → OsO⁻ + O", "eV": {"ωB97M-V": 4.21, "PBE0-D3(BJ)": 4.33, "r²SCAN-D4": 4.72, "B2GP-PLYP-D3(BJ)": 4.63, "CCSD(T)": 4.42}, "agreement": "They agree on its sign, and span 0.51 eV (12% of ωB97M-V's).", "of_which_eV": {"zero-point": -0.09, "spin–orbit": -0.08}, "dissociation_energy_of_OsO2⁻_into_these_in_ωB97M-V_eV": 7.18}, {"dissociative attachment": "e⁻ + OsO2 → OsO + O⁻", "eV": {"ωB97M-V": 4.87, "PBE0-D3(BJ)": 5.08, "r²SCAN-D4": 5.36, "B2GP-PLYP-D3(BJ)": 5.32, "CCSD(T)": 5.09}, "agreement": "They agree on its sign, and span 0.49 eV (10% of ωB97M-V's).", "of_which_eV": {"zero-point": -0.08}, "dissociation_energy_of_OsO2⁻_into_these_in_ωB97M-V_eV": 7.71}, {"ion pair": "e⁻ + OsO2 → OsO⁺ + O⁻ + e⁻", "eV": {"ωB97M-V": 13.77, "PBE0-D3(BJ)": 13.75, "r²SCAN-D4": 14.17, "B2GP-PLYP-D3(BJ)": 14.2, "CCSD(T)": 13.95}, "agreement": "They agree on its sign, and span 0.45 eV (3% of ωB97M-V's).", "of_which_eV": {"zero-point": -0.08, "spin–orbit": 0.02}}]}], "notes": ["In ωB97M-V the lowest dissociative ionisation here is e⁻ + OsO2 → OsO⁺ + O + 2 e⁻, at 15.24 eV. It's the lowest in the other methods too.", "In ωB97M-V the lowest dissociative attachment here is e⁻ + OsO2 → OsO⁻ + O, at 4.21 eV. It's the lowest in the other methods too."]}, "structures": [{"species": "OsO2", "spin": "triplet", "⟨S²⟩_in_ωB97M-V": 2.0, "spins_relaxed": ["singlet", "triplet"], "electronic_energies_of_other_low_spins_over_this_one_eV": {"singlet": {"ωB97M-V": 0.23, "PBE0-D3(BJ)": 0.26, "r²SCAN-D4": 0.24, "B2GP-PLYP-D3(BJ)": 0.27, "note": "This is a mixture of spins (⟨S²⟩ is 0.96 in ωB97M-V), so the pure singlet's gap may differ much. It's probably about twice as large."}}, "in_ωB97X-D3(BJ)": {"parts": [{"part": "Os", "count": 1, "Hirshfeld_charge_e": 0.54, "Hirshfeld_spin": 1.72}, {"part": "O", "count": 2, "distances_Å": {"Os–O": 1.681}, "Hirshfeld_charge_e": -0.27, "Hirshfeld_spin": 0.14}], "angles_degrees": {"O–Os–O": [134]}, "zero_point_energy_eV": 0.144, "harmonic_wavenumbers_cm⁻¹": "227 1017 1085", "atoms_Å": "Os 0.000 0.000 0.000; O 1.575 0.481 0.337; O -1.297 0.737 -0.775"}}, {"species": "OsO2⁺", "spin": "doublet", "⟨S²⟩_in_ωB97M-V": 0.9, "spins_relaxed": ["doublet", "quartet"], "electronic_energies_of_other_low_spins_over_this_one_eV": {"quartet": {"ωB97M-V": 0.21, "PBE0-D3(BJ)": 0.12, "r²SCAN-D4": 0.16, "B2GP-PLYP-D3(BJ)": 0.17}}, "starts_relaxed": {"by the learned potential": 36, "by DFT": 14}, "in_ωB97X-D3(BJ)": {"parts": [{"part": "Os", "count": 1, "Hirshfeld_charge_e": 1.12, "Hirshfeld_spin": 0.8}, {"part": "O", "count": 2, "distances_Å": {"Os–O": 1.649}, "Hirshfeld_charge_e": -0.06, "Hirshfeld_spin": 0.1}], "angles_degrees": {"O–Os–O": [118]}, "zero_point_energy_eV": 0.15, "harmonic_wavenumbers_cm⁻¹": "263 1020 1137", "atoms_Å": "Os 0.000 0.000 0.000; O 1.577 0.482 -0.027; O -1.042 0.706 -1.065"}}, {"species": "OsO2⁻", "spin": "doublet", "⟨S²⟩_in_ωB97M-V": 0.76, "spins_relaxed": ["doublet", "quartet"], "starts_relaxed": {"by the learned potential": 26, "by DFT": 8}, "in_ωB97X-D3(BJ)": {"parts": [{"part": "Os", "count": 1, "Hirshfeld_charge_e": -0.1, "Hirshfeld_spin": 1.0}, {"part": "O", "count": 2, "distances_Å": {"Os–O": 1.719}, "Hirshfeld_charge_e": -0.45, "Hirshfeld_spin": 0.0}], "angles_degrees": {"O–Os–O": [152]}, "zero_point_energy_eV": 0.132, "harmonic_wavenumbers_cm⁻¹": "152 953 1020", "atoms_Å": "Os 0.000 0.000 0.000; O 1.675 0.148 0.356; O -1.407 0.433 -0.887"}}], "notes_on_the_results": {"doubts": ["CCSD(T) is unsure, since its triples move it by 0.94 eV for e⁻ + OsO2 → OsO⁺ + O + 2 e⁻ (and over 0.6 eV for 1 more threshold).", "In ωB97M-V, OsO2⁺ is a mixture of spins (⟨S²⟩ is 0.90, against 0.75 for a pure doublet), and no energy is corrected for that.", "The methods disagree on the spin of OsO: the triplet is lower in B2GP-PLYP-D3(BJ), by up to 0.03 eV. The relaxed OsO is taken as the singlet in every method.", "The methods disagree on the spin of OsO: the quintet is lower in PBE0-D3(BJ) and r²SCAN-D4, by up to 0.13 eV. The relaxed OsO is taken as the singlet in every method.", "In ωB97M-V, OsO is a mixture of spins (⟨S²⟩ is 1.02, against 0.00 for a pure singlet), and no energy is corrected for that.", "The run of OsO with spin–orbit coupling didn't converge in its own spin, so its values lack that shift.", "The quartet of OsO⁺ lies too close to its sextet to be sure of its spin.", "The doublet of OsO⁺ lies too close to its sextet to be sure of its spin.", "The lowest state of OsO2 at the anion's structure differs from the anion's by more than one electron's orbital, so a spectrum's first strong band may be another's."]}, "run_times": ["ωB97X-D3(BJ) relaxations of a neutral species, with its vibrations, and its single points in four functionals and with spin–orbit coupling, and its ions at that structure, its Hartree–Fock orbitals and its dipole in small fields, in PySCF, 3 runs (1 to 3 atoms): 36 to 541 s each on 4 vCPUs (AMD EPYC).", "CCSD(T) in a quadruple-zeta basis, in PySCF, 9 runs (2 to 3 atoms): 93 to 396 s each on 8 vCPUs (AMD EPYC).", "search over the ions' shapes, conformers and spins, with the learned potential OrbMol-v2 (3 atoms): 15 s on 4 vCPUs (AMD EPYC).", "ωB97X-D3(BJ) relaxations of a cation, with its vibrations, and its single points in four functionals and with spin–orbit coupling, in PySCF, 3 runs (1 to 3 atoms): 7 to 449 s each on 4 vCPUs (AMD EPYC).", "ωB97X-D3(BJ) relaxations of an anion, with its vibrations, and its single points in four functionals and with spin–orbit coupling, in PySCF, 3 runs (1 to 3 atoms): 10 to 381 s each on 4 vCPUs (AMD EPYC).", "CCSD(T) in a quadruple-zeta basis, in PySCF, 3 runs (1 atoms): 5 to 10 s each on 4 vCPUs (AMD EPYC)."]}